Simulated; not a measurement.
{"formula": "Ba2YCu3O7", "space_group": "Pmmm", "property": "the elastic constants, and the bulk, shear and Young's moduli", "method": {"name": "small strains, starting from the crystal as relaxed in LAK", "program": "VASP 6.6.1", "run_in": "LAK", "as_run": ["VASP strained the relaxed crystal, in LAK."], "by_quantity": ["bulk modulus: LAK, Hill's mean"], "in_general": "The cell is strained slightly along each independent direction, its atoms are relaxed, and the elastic constants are read from the stresses, in the ground state's own method and magnetic order. The moduli are Hill's means for a dense polycrystal at 0 K. They say how a perfect crystal gives at first, and nothing of when it yields or breaks. Our DFT code, VASP or ABINIT gives the forces and stresses, and our own scripts fit the constants to them. Outside our DFT code they also relax the atoms, and they correct VASP's stress for its cutoff.", "caveats": ["The ground state's runs didn't search the filling of the open d or f shell, so a state of lower energy, perhaps with a gap, may have been missed."]}, "notes": ["VASP strained the relaxed crystal, in LAK."], "structure": {"cell": {"a": 3.864, "b": 3.918, "c": 11.865}, "sites": [["Ba", "2q", 0, 0, 0.3172], ["Y", "1a", 0, 0, 0], ["Cu", "1h", 0.5, 0.5, 0.5], ["Cu", "2t", 0.5, 0.5, 0.1442], ["O", "1d", 0.5, 0, 0.5], ["O", "2r", 0, 0.5, 0.1209], ["O", "2s", 0.5, 0, 0.1212], ["O", "2t", 0.5, 0.5, 0.3428]], "relaxed_in": "LAK", "starting_structure": "a measured one from the Crystallography Open Database"}, "values": {"bulk_modulus_in_GPa": 115, "shear_modulus_in_GPa": 60, "Young's_modulus_in_GPa": 153}, "notes_on_the_results": {"notes": ["Elastic constants in GPa (atoms relaxed under strains of about 2%, x along a and y in the plane of a and b): C₁₁ = 227, C₁₂ = 120, C₁₃ = 62.2, C₂₂ = 251, C₂₃ = 61.1, C₃₃ = 137, C₄₄ = 53.6, C₅₅ = 42.6, C₆₆ = 93.7.", "A polycrystal, by Hill's mean: bulk modulus 115 GPa, shear modulus 60.0 GPa, Young's modulus 153 GPa, Poisson's ratio 0.28."]}, "run_times": {"this_calculation": ["The learned potential PET-OMat, finite-difference Hessian to precondition DFT's relaxation, 7 runs (26 atoms): 15 to 16 s each on 4 vCPUs (AMD EPYC), summing to 1.8 min.", "VASP, LAK relaxation in a fixed cell for the elastic constants, 7 runs (26 atoms, 10×10×10 k-mesh, spin-polarised): from 2.2 h to 6.7 h (both of those: 4 steps) on 32 vCPUs, summing to 38 h.", "Together these used 1214 vCPU-hours."]}}